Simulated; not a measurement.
{"formula": "La2NiBi", "space_group": "Pnma", "property": "pair of antisites", "of": {"defect": "Bi and Ni on each other's sites", "charge": 0}, "method": {"name": "r²SCAN+rVV10 supercell, relaxed in a fixed cell", "program": "dft", "known_error": "It wasn't checked against measurement; in our tests larger cells changed it by up to 0.52 eV, and may change it by more where the two atoms aren't neighbours or leave their sites."}, "notes": ["Two nearby atoms of unlike elements, from among Bi, La and Ni, were exchanged in an antiferromagnetic supercell of 48 atoms that repeats every 9.6 Å, and all atoms were relaxed in the fixed cell.", "An element's sites are numbered in the order in which the structure lists them.", "The values leave out spin–orbit coupling."], "caution": "Some of these results are doubtful; see the notes after them.", "structure": {"cell": {"a": 8.366, "b": 4.616, "c": 11.891}, "sites": [["La", "4c", 0.0392, 0.25, 0.1973], ["La", "4c", 0.2757, 0.25, 0.9494], ["Ni", "4c", 0.4445, 0.25, 0.5168], ["Bi", "4c", 0.1674, 0.25, 0.6565]], "relaxed_in": "r²SCAN+rVV10", "starting_structure": "a calculated one from the Open Quantum Materials Database"}, "values": {"energy_to_exchange_two_nearby_atoms_eV": 2.4}, "ground_state": {"method": "r²SCAN+rVV10", "program": "dft", "energy_above_hull_meV_per_atom": 0, "magnetic_order": "antiferromagnetic"}, "notes_on_the_results": {"notes": ["Those differ slightly, which adds to the error of any difference between the runs, and can by itself fail a check.", "The cheapest pair that stays exchanged is Bi–Ni (2.85 Å), whose exchange takes 2.40 eV.", "The mean distance to the atoms that were nearest to each site goes from 2.85 to 2.73 Å with Ni on Bi's site (1 Bi) and from 2.63 to 3.03 Å with Bi on Ni's site (2 La and 2 Ni, which end at 2.77 to 3.39 Å). Those atoms are each site's nearest before the swap, and needn't be so afterwards. The only distance that shortens by 0.4 Å or more, to under 3.6 Å, is La–Ni, from 3.60 to 2.93 Å.", "It has a net moment of 0.63 μB.", "A learned potential (PET-OMat) gave DFT its first guesses, and found no other low minimum by pushing the atoms around this pair, leaving aside any in which it goes back. Also relaxed: La2–Ni (5.34 Å) from its first guess, 2.47 eV higher; La2–Ni (5.40 Å) from a pushed guess, 2.51 eV higher; another La2–Ni (5.40 Å), 2.54 eV higher; La2–Ni (5.34 Å) from a pushed guess, 2.55 eV higher; La2–Ni (5.40 Å) from its first guess, 2.59 eV higher. La2–Ni (3.06 Å), La2–Ni (2.80 Å), La1–Ni (2.67 Å) and La1–Ni (3.16 Å) don't count, since on relaxing one of the two atoms goes back to its own site. But the exchange of La2–Ni (3.06 Å) then leaves another defect, with an atom of Ni 2.4 Å from the nearest Ni site. That takes only about 1.6 eV, on the relaxation's k-points and with no further check, so the crystal may disorder more easily than its swap suggests. Further pairs were relaxed only with that potential, which puts Bi–La2 (3.41 Å), Bi–La2 (3.51 Å), Bi–La2 (3.60 Å) and 2 more higher, though it can misrank them.", "The remaining notes are on the crystal's structure and ground state.", "Only some starts reach its moments, and DFT often gives such a metal moments that the real one lacks, so this one's may not be real."]}, "run_times": {"this_property": ["The learned potential PET-OMat, relaxations of a supercell with an antisite pair, 2 runs (48 atoms): 36 s (9 defect positions) and 54 s (4 defect positions) on 16 vCPUs.", "r²SCAN+rVV10 relaxation in a fixed cell, 13 runs (48 atoms, 12 k-points, spin-polarised): from 2.8 min (4 steps) to 24 min (31 steps) on 16 vCPUs, summing to 2.0 h.", "r²SCAN+rVV10 single point, 33 runs (spin-polarised): from 2.6 min to 15 min (both of those: 48 atoms, 12 k-points) on 16 vCPUs, summing to 2.5 h.", "r²SCAN+rVV10 single point (16 atoms, 36 k-points, spin-polarised): 77 s on 4 vCPUs (AMD EPYC).", "r²SCAN+rVV10 single point, 6 runs (48 atoms, 120 k-points, spin-polarised): 12 to 24 min each on 32 vCPUs (AMD EPYC), summing to 95 min.", "r²SCAN+rVV10 single point, with its SCF unconverged, 3 runs (48 atoms, 12 k-points, spin-polarised): 19 to 24 min each on 16 vCPUs (AMD EPYC), summing to 64 min.", "r²SCAN+rVV10 single point, 3 runs (48 atoms, 12 k-points, spin-polarised): 18 to 24 min each on 32 vCPUs (AMD EPYC), summing to 67 min.", "Together these used 176 vCPU-hours.", "Its runs, timed or not, include those on the perfect crystal."]}}